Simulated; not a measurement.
{"formula": "Zn5SeS4", "space_group": "I-4m2", "property": "point defect", "of": {"defect": "S vacancy", "site": ["S", "4f", 0, 0.5, 0.6468]}, "method": {"name": "r²SCAN supercell at one k-point, searched from several starting structures in PBEsol, corrected for its size, and set against HSE06's band edges", "program": "VASP 6.6.1, with our DFT code for the band edges and the permittivity, and pydefect 0.10.1 for the correction", "known_error": "Seven anion vacancies' levels were 0.6 eV from measured ones on average; formation energies were 0.5 eV off for Schottky and Frenkel pairs, nearly all in halides, and a like calculation of neutral oxygen vacancies was 0.8 eV off."}, "notes": ["The remaining notes are on the crystal's structure and ground state.", "The gap in r²SCAN is typically 20 to 30% too narrow, by our tests."], "caution": "Some of these results are doubtful; see the notes after them.", "values": {"host_band_gap_eV": 3.05, "stable_charges": [2, 0, -1, -2], "transition_levels": [{"charges": "+2/0", "above_valence_band_eV": 1.5, "below_conduction_band_eV": 1.55}, {"charges": "0/-1", "above_valence_band_eV": 2.66, "below_conduction_band_eV": 0.39}, {"charges": "-1/-2", "above_valence_band_eV": 2.69, "below_conduction_band_eV": 0.35}], "formation_energy_with_fermi_level_at_valence_band_top_eV": {"+2": -0.89, "+1": 1.01, "0": 2.1, "-1": 4.76, "-2": 7.46}, "formation_energy_with_fermi_level_in_mid_gap_eV": 2.1, "growth_for_these_energies": {"favours_the_defect": "most", "chemical_potentials_from_elements_at_0_K_eV": {"S": -1.96}, "in_equilibrium_with": ["the phases into which the crystal would decompose, in its place", "elemental Zn", "solid ZnS from the Materials Project"]}, "opposite_growth": {"chemical_potentials_from_elements_at_0_K_eV": {"S": -0.26}, "in_equilibrium_with": ["the phases into which the crystal would decompose, in its place", "elemental Se", "solid ZnS from the Materials Project", "solid ZnSe from the Materials Project"], "adds_to_formation_energy_eV": 1.7}, "unpaired_electrons": {"+2": 0, "0": 0, "-1": 1, "-2": 0}, "capture_of_a_carrier": {"charge_before": 1, "captures": "hole", "zero_phonon_line_eV": 1.9, "relaxation_energy_eV": 1.07, "mean_phonon_energy_meV": 16, "huang_rhys_factor": 65.8, "classical_barrier_to_nonradiative_capture_eV": 0.16, "emission_peak_if_radiative_eV": 0.83, "emission_width_at_300_K_eV": 0.56}}, "structure": {"cell": {"a": 3.851, "c": 27.201}, "sites": [["Zn", "2a", 0, 0, 0], ["Zn", "4e", 0, 0, 0.1957], ["Zn", "4e", 0, 0, 0.4022], ["Se", "2c", 0, 0.5, 0.25], ["S", "4f", 0, 0.5, 0.0489], ["S", "4f", 0, 0.5, 0.6468]], "relaxed_in": "r²SCAN", "starting_structure": "a calculated one from the Materials Project"}, "ground_state": {"method": "r²SCAN", "program": "our DFT code", "energy_above_hull_meV_per_atom": 6, "magnetic_order": "none"}, "notes_on_the_results": {"notes": ["Charges from +2 to −2 were calculated, in a supercell of 90 atoms whose images lie 11.6 Å apart. There, at one mean-value k-point, away from Γ, VASP relaxed 14 defect structures with PBEsol, and then, with r²SCAN, the best at each charge that the defect held. A relaxation stops, often at its first step in the second functional, once it is predicted to gain under 4 meV more in the first or 8 meV in the second, and that gain is counted. One that runs out of steps may have up to 50 meV left. The size correction (after Kumagai and Oba) uses a static permittivity of 8.7. Of two sites it is on the one that is lowest at a charge of +2, by 0.10 eV in PBEsol. Its other charges were started only there, and on another site its levels may differ.", "Aligned by the mean electrostatic potential, HSE06's valence-band top lies 0.41 eV below r²SCAN's, and its conduction-band bottom 0.20 eV above r²SCAN's, whose gap is 2.43 eV with the supercell's settings. Unless it is said below, a deep level stays put while those edges move, so its depth changes by that edge's shift.", "The level (+2/0) takes more than one electron at once (negative U), and there the charge +1 lies 0.41 eV higher.", "At a charge of +2, its 4 nearest Zn (at first 2.34 Å away) move about 0.6 Å outwards. At a charge of 0, its 4 nearest Zn (at first 2.34 Å away) move by up to 0.2 Å outwards and 0.6 Å inwards. At a charge of −1, with one unpaired electron and 57% of the atoms' spin on four Zn, its 4 nearest Zn (at first 2.34 Å away) move about 0.45 Å inwards. At a charge of −2, its 4 nearest Zn (at first 2.34 Å away) move about 0.45 Å inwards.", "These energies put the crystal 6 meV per atom above its competing phases of other formulas, which is within the functional's error, so it is taken as level with them, which narrows the chemical potentials' range or fixes them.", "At a charge of +1 the defect can capture a hole from the valence-band top, which frees 1.90 eV. The atoms then move, by 7.1 amu^½ Å in mass-weighted distance, and give 1.07 eV to phonons, so the emission peaks at 0.83 eV. Of that relaxation, 0.13 eV is the correction for the cell's size, mostly for the ions' polarisation beyond it. The motion and its forces are only those within the cell. By the forces that set off that motion, the phonons' mean energy is 16 meV, and so the Huang–Rhys factor is 66. That makes the band 0.31 eV wide at half its height in the cold, and 0.56 eV at 300 K. The two states' parabolas cross 0.16 eV up, which is the classical barrier to capture without light. Any error in HSE06's gap passes into these energies. This capture is at the level (+2/+1), 1.90 eV above the valence-band top and 1.14 eV below the conduction-band bottom. That isn't among the levels above, since the state at a charge of +1 misses being stable by 0.41 eV where it comes nearest. In that state, with one unpaired electron and 46% of the atoms' spin on four Zn, its 4 nearest Zn (at first 2.34 Å away) move about 0.2 Å outwards. Stiff modes rule the phonons' mean energy, so the Huang–Rhys factor is a lower bound. In our tests in GaN, this method's emission peaks were 0.15 to 0.9 eV too low.", "With the Fermi level less than 0.45 eV above the valence-band top its energy is below zero, so it would form until it had pushed the Fermi level back.", "The charge −1 is stable by only 0.02 eV, which is within this method's error, so it may not be stable at all. HSE06 often makes so wide a gap too narrow, by a few tenths of an eV or, in the widest, by over 2 eV, so levels may lie further from one edge or both than is given, and one just inside the true gap may be missed. The edges' error also passes into the formation energies of charged states, and of those with a shallow or localised carrier."]}, "run_times": {"this_property": ["Our DFT code, r²SCAN single point (10 atoms, 49 k-points): 9 s on 4 vCPUs (AMD EPYC).", "Our DFT code, HSE06 single point (10 atoms, 49 k-points): 41 s on 16 vCPUs (AMD EPYC).", "Our DFT code, r²SCAN single point with band energies (10 atoms, 144 k-points, bands at 4 k-points): 14 s on 4 vCPUs (AMD EPYC).", "Our DFT code, r²SCAN DFPT Γ-point phonons, permittivity and Born charges with their ground state (10 atoms, 81 k-points, further k-points of its own for the field's response): 33 s on 16 vCPUs (AMD EPYC).", "pydefect, finite-size charge corrections, 17 runs: 2 to 4 s each on 4 vCPUs, summing to 47 s.", "Its runs, timed or not, include those on the perfect crystal, and any on an element, but not those behind its hull of competing phases."]}}